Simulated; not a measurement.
{"guest": "O", "face": "Cu(100)", "about": "O on the face and between the atoms under it. That bears on whether it gathers at the face of a growing film of Cu, or is buried in it.", "coverage": "3 O atoms in the cell, or 5.1 on each nm². One goes under the face while the others stay on their sites.", "method": "Plane-wave PAW DFT in VASP 6.6.1, with its usual datasets at 450 eV. rev-vdW-DF2 made the structures, from the proposals of the learned potential PET-MAD. RPBE, BEEF-vdW and r²SCAN+rVV10 are single points on those, with all lengths scaled to each one's own lattice. The face is an ideal one, in a small cell with no other defect, and energies are electronic unless they say otherwise. The slab is Cu63, 10.8 Å thick with its lowest 18 atoms held, in a cell of 0.59 nm² by 24.3 Å. Its k-mesh is 3×3 for structures and 7×7 for energies, which are extrapolated from a Gaussian smearing of 0.2 eV, and have a dipole correction. The slab's runs have no spin, and each state was tested for a magnet from one start in rev-vdW-DF2. Against rev-vdW-DF2's, lengths are +2.0% in RPBE, +1.6% in BEEF-vdW, -1.0% in r²SCAN+rVV10. A depth is measured from the surface that a ball of radius 4 Å traces as it rolls over the film's nuclei. An atom is on the face where that is negative, shallow down to 2.15 Å, and deep from there to 4.3 Å.", "search": "PET-MAD relaxed 64 layers on the lone atom's sites, and DFT 3 of them. The layer is the lowest whose atoms all stay apart and on the face. The atom that goes under is PET-MAD's most weakly bound, among those whose removal moves no other by over 0.9 Å, if there are any. PET-MAD relaxed 286 starts of that atom, on the face and under it, and found 22 minima that leave the other atoms on their sites. DFT relaxed the lowest few of each zone. A zone's state is the lowest that ended there. Any structure in which whole planes of the film had slid was set aside, even if lower, since these values are for the unfaulted film. PET-MAD then tried 33 bands between near minima, and 48 pushes of the atom. A top is the highest saddle that DFT converged on the lowest route that was found between two states, and was followed down on both sides. A route may begin at any site on the face whose depth is less than −0.8 Å, since moves along the face are taken to be easier. A lower state or route may exist, and a hop this near the face needn't have the bulk's barrier. Last, as a test, each buried state with a film atom over 0.6 Å off its clean site was shaken at random, by about 0.08 Å an atom, and relaxed again. One such shake can miss an unstable state.", "known_errors": ["Our check against measurements, mostly quoted ones, had only lone atoms in pure metals, with no halogen and only two on a lattice site. It added the interstitials' zero-point energies. For the deepest H's energy against the enthalpy of solution in the bulk, in 14 cases (H), rev-vdW-DF2 was off by a mean 0.11 eV (24% of their mean size), and by 21% in the changes between them, which met our mark. The first figure is 42% in RPBE, 52% in BEEF-vdW and 23% in r²SCAN+rVV10. For the face's state against the deepest, beside the enthalpy of segregation, in 15 cases (C, S, Si and H), rev-vdW-DF2 was off by a mean 0.29 eV (23% of their mean size), and by 56% in the changes between them, which missed our mark. The first figure is 25% in RPBE, 25% in BEEF-vdW and 30% in r²SCAN+rVV10. Those on a lattice site were off by 0.70 eV (50%) and 0.75 eV (79%), against measurements that we had marked beforehand as weak.", "For the barriers against measured ones, most of which are of diffusion in the bulk and were set beside the inner hop's, in 15 cases (C, H, N and O), rev-vdW-DF2 was off by a mean 0.24 eV (18% of their mean size), and by 34% in the changes between them, which missed our mark. The first figure is 17% in RPBE, 19% in BEEF-vdW and 19% in r²SCAN+rVV10.", "In random samples, the differences between a case's states and tops moved by a mean 0.01 eV (1% of their mean size) and at most 0.10 eV, in 174 cases, with two more k-points each way in rev-vdW-DF2. Lone atoms' formation energies then moved by a mean 0.01 eV (1% of their mean size) and at most 0.14 eV, in 171 cases. The Bader charges' grid wasn't tested.", "Our DFT code, a second code with its own datasets, differed on the energies between states and tops by a mean 0.02 eV (1% of their mean size) and at most 0.14 eV, in 122 cases, and in r²SCAN+rVV10 by a mean 0.02 eV (1% of their mean size) and at most 0.15 eV, in 122 cases. It didn't repeat the formation energies.", "On lattice sites, a larger slab moved those differences in rev-vdW-DF2 by a mean 0.11 eV (13% of their mean size) and at most 0.53 eV, in 18 cases, and the formation energies by a mean 0.09 eV (5% of their mean size) and at most 0.59 eV, in 20 cases.", "Between the atoms, a larger slab moved those differences in rev-vdW-DF2 by a mean 0.08 eV (4% of their mean size) and at most 0.37 eV, in 9 cases, and the formation energies by a mean 0.05 eV (4% of their mean size) and at most 0.20 eV, in 9 cases.", "With three times the starts, on the same potential, 1 of 119 states and 1 of 15 tops were new or over 0.05 eV lower."], "states": {"on the face": {"mean_formation_energy_eV": {"from": "H2O less H2, in the gas", "rev-vdW-DF2": 0.38, "RPBE": 0.77, "BEEF-vdW": 0.56, "r²SCAN+rVV10": 0.23, "range": "0.54 eV, 111% of their mean size", "signs": "agree"}, "in_rev-vdW-DF2": {"depth_Å": -1.02, "height_over_the_clean_face's_outermost_atoms_Å": 0.9, "nearest_neighbours_Å": {"Cu": [1.9, 1.9, 2.02, 2.02]}, "nearest_other_guest_Å": 3.61, "bader_charge_e": -0.98, "largest_move_of_a_film_atom_Å": 0.32, "strain_energy_of_the_film_without_its_guests_on_the_structures_mesh_eV": 0.5, "wavenumbers_cm-1": "292 299 509", "it_and_its_neighbours_Å": "O 0.00 0.00 0.90; Cu -1.27 1.28 0.31; Cu 1.27 -1.27 0.30; Cu -1.29 -1.29 0.05; Cu 1.29 1.29 0.05; O 2.55 -2.55 0.90; O -2.55 2.55 0.90"}}, "shallow": {"energy_over_that_on_the_face_eV": {"rev-vdW-DF2": 1.14, "RPBE": 1.27, "BEEF-vdW": 1.06, "r²SCAN+rVV10": 1.25, "range": "0.21 eV, 18% of their mean size", "signs": "agree"}, "in_rev-vdW-DF2": {"depth_Å": 1.81, "height_over_the_clean_face's_outermost_atoms_Å": -1.15, "nearest_neighbours_Å": {"Cu": [1.98, 1.98, 2.0, 2.0, 2.23]}, "nearest_other_guest_Å": 2.9, "bader_charge_e": -1.03, "largest_move_of_a_film_atom_Å": 1.08, "strain_energy_of_the_film_without_its_guests_on_the_structures_mesh_eV": 1.44, "wavenumbers_cm-1": "220 357 383", "it_and_its_neighbours_Å": "O 0.00 0.00 -1.15; Cu -1.33 -1.33 -1.74; Cu 1.33 1.33 -1.74; Cu -1.34 1.34 -1.80; Cu 1.34 -1.34 -1.80; Cu 0.00 0.00 1.08; O -1.33 1.33 1.06; O 1.33 -1.33 1.06"}}, "deep": {"energy_over_that_on_the_face_eV": {"rev-vdW-DF2": 1.76, "RPBE": 1.77, "BEEF-vdW": 1.62, "r²SCAN+rVV10": 1.95, "range": "0.33 eV, 19% of their mean size", "signs": "agree"}, "in_rev-vdW-DF2": {"depth_Å": 3.2, "height_over_the_clean_face's_outermost_atoms_Å": -3.42, "nearest_neighbours_Å": {"Cu": [1.97, 1.98, 1.98, 1.99, 1.99, 2.03]}, "nearest_other_guest_Å": 5.12, "bader_charge_e": -1.08, "largest_move_of_a_film_atom_Å": 0.64, "strain_energy_of_the_film_without_its_guests_on_the_structures_mesh_eV": 1.25, "wavenumbers_cm-1": "341 400 402", "it_and_its_neighbours_Å": "O 0.00 0.00 -3.42; Cu -1.41 1.37 -3.46; Cu 1.39 1.40 -3.44; Cu -1.38 -1.41 -3.50; Cu 1.39 -1.42 -3.47; Cu -0.03 -0.06 -1.43; Cu 0.01 -0.02 -5.45; O 2.52 0.02 1.03; O -2.50 -2.61 1.06"}}}, "barriers": {"rates": "By transition-state theory for one atom, at kT/h over the highest in free energy of the top and the two states, with no tunnelling or count of equivalent paths. Only that atom vibrates, harmonically and as in rev-vdW-DF2, with modes under 50 cm⁻¹ raised to that. At a top it has the two modes across its own motion.", "°C": [200, 300, 400], "from the face to the shallow state": {"route": "PET-MAD's route has 1 saddle. DFT tried the tops of 3 routes.", "inward": {"barrier_eV": {"rev-vdW-DF2": 1.59, "RPBE": 1.65, "BEEF-vdW": 1.47, "r²SCAN+rVV10": 1.76, "range": "0.29 eV, 18% of their mean size"}, "rev-vdW-DF2_zero_point_change_to_the_top_eV": -0.02, "rev-vdW-DF2_prefactor_at_300_°C_per_s": "6.8e+12", "log10_rate_constant_per_s": {"rev-vdW-DF2": [-3.9, -0.9, 1.1], "RPBE": [-4.5, -1.4, 0.7], "BEEF-vdW": [-2.7, 0.1, 2.0], "r²SCAN+rVV10": [-5.7, -2.5, -0.2], "range": [3.0, 2.6, 2.2]}}, "outward": {"barrier_eV": {"rev-vdW-DF2": 0.44, "RPBE": 0.38, "BEEF-vdW": 0.41, "r²SCAN+rVV10": 0.51, "range": "0.13 eV, 30% of their mean size"}, "rev-vdW-DF2_zero_point_change_to_the_top_eV": -0.01, "rev-vdW-DF2_prefactor_at_300_°C_per_s": "5.3e+12", "log10_rate_constant_per_s": {"rev-vdW-DF2": [8.1, 8.9, 9.5], "RPBE": [8.8, 9.5, 10.0], "BEEF-vdW": [8.5, 9.2, 9.8], "r²SCAN+rVV10": [7.4, 8.3, 9.0], "range": [1.4, 1.2, 1.0]}}, "top_in_rev-vdW-DF2": {"depth_Å": 0.91, "height_over_the_clean_face's_outermost_atoms_Å": -0.66, "nearest_neighbours_Å": {"Cu": [1.94, 1.98, 2.05, 2.08, 2.34, 2.39]}, "nearest_other_guest_Å": 2.77, "bader_charge_e": -1.01, "largest_move_of_a_film_atom_Å": 1.24, "strain_energy_of_the_film_without_its_guests_on_the_structures_mesh_eV": 1.58, "wavenumbers_cm-1": "301 422", "it_and_its_neighbours_Å": "O 0.00 0.00 -0.66; Cu -1.27 -0.82 -1.88; Cu 1.47 -0.71 -1.79; Cu 0.55 0.81 1.14; Cu 0.05 -1.97 0.02; Cu -2.15 0.52 0.11; Cu -1.07 1.81 -1.79; O -1.02 1.91 1.07; O 1.95 -0.43 1.31"}, "minima_on_its_two_sides_in_rev-vdW-DF2": {"outer": {"is": "on the face", "depth_Å": -1.05, "eV_against_the_top_on_the_structures_mesh": -1.15}, "inner": {"is": "shallow", "depth_Å": 1.81, "eV_against_the_top_on_the_structures_mesh": -0.39}}}, "from the shallow state to the deep state": {"route": "PET-MAD's route has 5 saddles, of which DFT tried the highest 4. DFT tried the tops of 3 routes.", "inward": {"no_single_barrier_or_rate": "In rev-vdW-DF2 on the structures' mesh, the route passes a minimum 0.94 eV under this state, at a depth of -1.1 Å, from which it has to climb 1.82 eV. That minimum would hold the atom, and the top's height wouldn't give the time that this way takes.", "top_over_this_state_eV": {"rev-vdW-DF2": 0.9, "RPBE": 0.76, "BEEF-vdW": 0.8, "r²SCAN+rVV10": 1.05, "range": "0.29 eV, 33% of their mean size"}}, "outward": {"no_single_barrier_or_rate": "In rev-vdW-DF2 on the structures' mesh, the route passes a minimum 1.48 eV under this state, at a depth of -1.1 Å, from which it has to climb 1.33 eV. That minimum would hold the atom, and the top's height wouldn't give the time that this way takes.", "top_over_this_state_eV": {"rev-vdW-DF2": 0.29, "RPBE": 0.26, "BEEF-vdW": 0.24, "r²SCAN+rVV10": 0.35, "range": "0.11 eV, 39% of their mean size"}}, "top_in_rev-vdW-DF2": {"depth_Å": 2.4, "height_over_the_clean_face's_outermost_atoms_Å": -2.27, "nearest_neighbours_Å": {"Cu": [1.87, 1.88, 1.91, 2.12, 2.22]}, "nearest_other_guest_Å": 3.94, "bader_charge_e": -1.03, "largest_move_of_a_film_atom_Å": 0.77, "strain_energy_of_the_film_without_its_guests_on_the_structures_mesh_eV": 2.11, "wavenumbers_cm-1": "405 579", "it_and_its_neighbours_Å": "O 0.00 0.00 -2.27; Cu 0.21 0.99 -3.85; Cu -1.35 -0.88 -1.31; Cu 1.51 -0.72 -1.35; Cu 0.10 -1.76 -3.45; Cu -1.11 1.86 -1.78; O -3.78 -3.24 1.18; O -1.08 1.79 1.06"}, "minima_on_its_two_sides_in_rev-vdW-DF2": {"outer": {"is": "shallow", "depth_Å": 1.82, "eV_against_the_top_on_the_structures_mesh": -0.4}, "inner": {"is": "deep", "depth_Å": 2.51, "eV_against_the_top_on_the_structures_mesh": -0.04}}}}, "run_times": ["rev-vdW-DF2 single points on a crystal at several volumes in VASP (1 atoms): 406 s on 16 vCPUs (AMD EPYC).", "RPBE single points on a crystal at several volumes in VASP (1 atoms): 24 s on 16 vCPUs (AMD EPYC).", "BEEF-vdW single points on a crystal at several volumes in VASP (1 atoms): 333 s on 16 vCPUs (AMD EPYC).", "r²SCAN+rVV10 single points on a crystal at several volumes in VASP (1 atoms): 81 s on 16 vCPUs (AMD EPYC).", "a search with the learned potential PET-MAD, 9 runs (63 to 66 atoms): 14 to 2,169 s each on 16 vCPUs (AMD EPYC, Intel Xeon).", "rev-vdW-DF2 relaxation of a slab in VASP, with the learned potential PET-MAD choosing the steps, 16 runs (63 to 66 atoms): 352 to 1,312 s each on 16 vCPUs (AMD EPYC, Intel Xeon).", "rev-vdW-DF2 single point on a slab in VASP, with Bader's charges by critic2, 7 runs (63 to 66 atoms): 1,253 to 2,213 s each on 16 vCPUs (AMD EPYC, Intel Xeon).", "RPBE, BEEF-vdW and r²SCAN+rVV10 single points on a slab in VASP, 6 runs (63 to 66 atoms): 5,183 to 13,038 s each on 16 vCPUs (AMD EPYC, Intel Xeon).", "rev-vdW-DF2 test for spin in VASP (63 atoms): 1,705 s on 16 vCPUs (AMD EPYC).", "rev-vdW-DF2 test for spin, force constants of a guest, and single point without it in VASP, 5 runs (66 atoms): 1,570 to 3,036 s each on 16 vCPUs (AMD EPYC, Intel Xeon).", "rev-vdW-DF2 search for a saddle in VASP, with the learned potential PET-MAD choosing the steps, 9 runs (66 atoms): 1,335 to 3,334 s each on 16 vCPUs (AMD EPYC, Intel Xeon).", "rev-vdW-DF2 relaxations from a saddle's two sides in VASP, with the learned potential PET-MAD choosing the steps, 2 runs (66 atoms): 3,481 to 4,983 s each on 16 vCPUs (AMD EPYC).", "rev-vdW-DF2 relaxation of a molecule, and its single points in four functionals, in VASP, 2 runs (2 to 3 atoms): 132 to 209 s each on 16 vCPUs (AMD EPYC)."]}